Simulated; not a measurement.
{"formula": "C10H16Ga2", "space_group": "P2_1/c", "property": "Bader charges", "method": {"name": "r²SCAN+rVV10, with Bader's analysis of the density", "program": "our DFT code", "known_error": "In our tests on over 100 crystals, our DFT code's and VASP's mean charges of an element differed by 0.01 e in the median, and by about 0.3 e at most, in perchlorates, where our DFT code's match a calculation with all the electrons."}, "notes": ["Sites are numbered by element in the order of the structure's list, and are given only where an element's atoms differ by 0.05 e or more.", "A Bader charge is not an oxidation state: in a salt it's usually smaller, and in an alloy it also counts how the atoms share the space.", "Our own script averages the atoms' charges, and gives any maximum of the density on a bond between two like atoms of a non-metal or metalloid to those atoms.", "The remaining notes are on the crystal's structure and ground state.", "In a crystal of molecules, the gap in r²SCAN+rVV10 was typically 35 to 45% narrower than by G₀W₀ in our tests."], "values": {"mean_charges_e": {"Ga": 1.3, "C": -0.29, "H": 0.02}, "charges_of_unlike_sites_e": {"C1": -0.46, "C2": -0.11, "C3": -0.35, "C4": -0.47, "C5": -0.06}, "mean_basin_volumes_Å3": {"Ga": 13.6, "C": 12.2, "H": 6.5}}, "structure": {"cell": {"a": 5.606, "b": 14.624, "c": 7.464, "beta": 124.2}, "sites": [["Ga", "4e", 0.0536, 0.1364, 0.0996], ["C", "4e", 0.0433, 0.7355, 0.6108], ["C", "4e", 0.2181, 0.0241, 0.8411], ["C", "4e", 0.2657, 0.5557, 0.4616], ["C", "4e", 0.4331, 0.1185, 0.3681], ["C", "4e", 0.4474, 0.0782, 0.8793], ["H", "4e", -0.0013, 0.0435, 0.7123], ["H", "4e", 0.0604, 0.2003, 0.4706], ["H", "4e", 0.0344, 0.215, 0.7898], ["H", "4e", 0.2752, 0.7471, 0.717], ["H", "4e", 0.4184, 0.0738, 0.4788], ["H", "4e", 0.4015, 0.1395, 0.7826], ["H", "4e", 0.4176, 0.5879, 0.1648], ["H", "4e", 0.4768, 0.6838, 0.0511]], "relaxed_in": "r²SCAN+rVV10", "starting_structure": "a measured one from the Crystallography Open Database"}, "ground_state": {"method": "r²SCAN+rVV10", "program": "our DFT code", "energy_above_hull_meV_per_atom": 149, "magnetic_order": "none"}, "notes_on_the_results": {"notes": ["The remaining notes are on the crystal's structure and ground state.", "Its volume ends 8% smaller than in the measured structure from which it began. The calculation leaves out thermal and zero-point expansion."]}, "run_times": {"this_property": ["Our DFT code, r²SCAN+rVV10 single point with Bader charges (56 atoms, 80 k-points): 26 s on 16 vCPUs (AMD EPYC)."]}}